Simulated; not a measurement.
{"formula": "MgCoSi2O6", "space_group": "Pbca", "property": "band gap", "method": {"name": "HSE06, without phonons or spin–orbit coupling", "program": "dft", "known_error": "In our tests on 44 magnetic insulators of 3d metals, HSE06 missed the measured gap, mostly an edge of absorption, by 0.7 eV on average, and was usually too wide."}, "notes": ["Excitations within a partly filled d shell can absorb light far below this gap.", "Coordinates of k are in the reciprocal axes of the conventional cell.", "The remaining notes are on the crystal's structure and ground state.", "r²SCAN+U can choose the wrong magnetic order, or give one to a crystal that really has none."], "caution": "The crystal's structure or ground state is in some doubt; see the notes after the results.", "values": {"band_gap_eV": 4.91, "gap_type": "indirect", "valence_top_at": "Γ", "conduction_bottom_at": "zone-boundary point k = (0.5, 0, 0)", "least_direct_gap_eV": 4.97, "least_direct_gap_at": "zone-boundary point k = (0.5, 0, 0)", "sizes_of_the_largest_moments_within_atomic_spheres_μB": {"Co": 2.59}}, "structure": {"cell": {"a": 5.191, "b": 18.239, "c": 8.874}, "sites": [["Mg", "8c", 0.1293, 0.1243, 0.155], ["Co", "8c", 0.1366, 0.1235, 0.5129], ["Si", "8c", 0.0525, 0.7279, 0.6591], ["Si", "8c", 0.2061, 0.0266, 0.8364], ["O", "8c", 0.0403, 0.6837, 0.1629], ["O", "8c", 0.0494, 0.6899, 0.4968], ["O", "8c", 0.096, 0.5526, 0.6983], ["O", "8c", 0.1711, 0.1962, 0.727], ["O", "8c", 0.1932, 0.567, 0.985], ["O", "8c", 0.204, 0.5624, 0.3376]], "relaxed_in": "r²SCAN+U (U = 2.3 eV on Co)", "starting_structure": "a calculated one from the Materials Project"}, "ground_state": {"method": "r²SCAN+U", "program": "dft", "energy_above_hull_meV_per_atom": 0, "band_gap_eV": 3.76, "magnetic_order": "antiferromagnetic", "kind_of_order_is_decided_in_this_method": false}, "notes_on_the_results": {"notes": ["The remaining notes are on the crystal's structure and ground state.", "The magnetic order is undecided, since the lowest states are too close to rank with confidence."]}, "run_times": {"this_property": ["HSE06 single point with band energies (80 atoms, 6 k-points, bands at 7 k-points, spin-polarised): 5.3 min on 32 vCPUs (Intel Xeon)."]}}